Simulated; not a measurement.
{"formula": "Zn2TiO4", "space_group": "Imma", "property": "lattice thermal conductivity", "of": {"temperature_K": 300}, "method": {"name": "harmonic phonons by finite displacements in r²SCAN", "program": "Our DFT code for the forces and phonopy 4.13 for the interpolation, with our own scripts for the force constants and sums", "known_error": "In our tests of r²SCAN, 11 of 136 crystals with a measured structure had an imaginary mode, and in 7 crystals whose lowest mode was at 20i to 73i cm⁻¹, VASP's lay within 9 cm⁻¹ of it."}, "notes": ["The remaining notes are on the crystal's structure and ground state.", "The gap in r²SCAN is typically 20 to 30% too narrow, by our tests."], "caution": "The crystal's structure or ground state is in some doubt; see the notes after the results.", "structure": {"cell": {"a": 5.883, "b": 5.96, "c": 8.612}, "sites": [["Zn", "4c", 0.25, 0.25, 0.25], ["Zn", "4e", 0, 0.25, 0.6388], ["Ti", "4a", 0, 0, 0], ["O", "8h", 0, 0.0131, 0.2255], ["O", "8i", 0.2246, 0.25, 0.997]], "relaxed_in": "r²SCAN", "starting_structure": "a calculated one from the Materials Project"}, "values": {"conductivity_W_per_m_K": null}, "ground_state": {"method": "r²SCAN", "program": "our DFT code", "energy_above_hull_meV_per_atom": 31, "magnetic_order": "none"}, "notes_on_the_results": {"notes": ["No conductivity was calculated, since the Boltzmann equation needs every phonon to be real.", "There are imaginary modes at 2 of the 5 wavevectors that were calculated. The lowest calculated mode is 22i cm⁻¹ at Γ. It has 90% of its kinetic energy on Ti and 10% on Zn, and moves the atoms mostly along a. Ti moves furthest. So the crystal would probably distort at 0 K, unless zero-point motion prevents it. Heat can make such a structure stable, which harmonic phonons can't show. The interpolation between the waves goes down to 41i cm⁻¹, which may be its own error.", "The remaining notes are on the crystal's structure and ground state.", "Another structure of this formula, a measured one (COD 1544334) in space group P4_322, lies 19 meV per atom below the crystal."]}, "run_times": {"this_property": ["Our DFT code, r²SCAN single point (14 atoms, 6×6×6 k-mesh): 17 s on 4 vCPUs (AMD EPYC).", "Our DFT code, r²SCAN single point, 64 runs: from 12 s (14 atoms, 6×6×6 k-mesh) to 41 s (28 atoms, 108 k-points) on 16 vCPUs (AMD EPYC), summing to 27 min.", "Our DFT code, r²SCAN DFPT permittivity and Born charges with their ground state (14 atoms, 5×5×5 k-mesh, further k-points of its own for the field's response): 15 s on 16 vCPUs (AMD EPYC).", "phonopy, phonon spectrum and thermal properties from given force constants (14 atoms): 31 s on 4 vCPUs (Intel Xeon).", "phonopy, phonon density of states from given force constants (14 atoms): 16 s on 4 vCPUs (Intel Xeon).", "Together these used 7.3 vCPU-hours."]}}